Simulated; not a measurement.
{"formula": "Mg8InBi6", "space_group": "R-3", "property": "relaxed structure and formation energy", "method": {"name": "r²SCAN+rVV10", "program": "our DFT code"}, "notes": ["A learned potential took the relaxation's first steps, and DFT finished it. No distortion of lower symmetry was looked for, except any that an order of spins or orbitals brings, so the crystal may be unstable against one.", "The hull is built from a list of measured and predicted phases of these elements, in the same method. Most of those were relaxed by a learned potential and then loosely by DFT, which in a few left the potential's cell as it was.", "Without spin–orbit coupling, which lowers free atoms of Tl, Pb, Bi and Po, the cohesive energy is too high.", "The states at the Fermi level are averaged over about 0.1 eV.", "A label such as Mg1 counts that element's sites, in the structure's order.", "The formation energy is relative to hcp Mg, fcc In and rhombohedral Bi.", "Our list of phases has no other structure of this formula, so none was compared."], "values": {"formation_energy_eV_per_atom": -0.25, "energy_above_hull_meV_per_atom": 30, "cohesive_energy_eV_per_atom": 2.41, "band_gap_eV": 0.0, "states_at_fermi_level_per_eV_per_atom": 0.28, "unenhanced_sommerfeld_coefficient_mJ_per_K2_per_mol_of_atoms": 0.65, "density_g_per_cm3": 6.13, "volume_Å3_per_atom": 28.25, "magnetic_order": "none", "formation_energy_with_spin_orbit_eV_per_atom": -0.235, "band_gap_with_spin_orbit_eV": 0.0, "states_at_fermi_level_with_spin_orbit_per_eV_per_atom": 0.33, "dimensions_of_bonding": 3, "is_polar": false, "nearest_neighbours_Å": {"Mg–Bi": 2.91, "In–Bi": 3.26}, "neighbours": {"Mg1": "6 Bi (3 at 3.14 and 3 at 3.15 Å) [octahedron, angles 84 to 95°]", "Mg2": "4 Bi (1 at 2.91, 2 at 2.92 and 1 at 3.00 Å) and 3 Mg (1 at 3.30 and 2 at 3.33 Å)", "In": "6 Bi at 3.26 Å [octahedron, angles 84 to 96°]", "Bi": "6 Mg at 2.91 to 3.15 Å and 1 In at 3.26 Å"}, "shortest_distances_of_other_pairs_Å": {"Mg–In": 3.8}, "lowest_mixture_of_other_formulas": [{"formula": "Mg3Bi2", "space_group": "P-3m1", "share_of_atoms": 0.889, "formation_energy_eV_per_atom": -0.31, "structure_is_from": "the Materials Project"}, {"formula": "InBi", "space_group": "F-43m", "share_of_atoms": 0.089, "formation_energy_eV_per_atom": -0.04, "structure_is_from": "the Materials Project"}, {"formula": "In", "share_of_atoms": 0.022}], "energy_above_that_mixture_meV_per_atom": 30}, "structure": {"cell": {"a": 8.118, "c": 22.272}, "sites": [["Mg", "6c", 0, 0, 0.3349], ["Mg", "18f", 0.0052, 0.3245, 0.1237], ["In", "3a", 0, 0, 0], ["Bi", "18f", 0.0046, 0.3467, 0.9249]], "relaxed_in": "r²SCAN+rVV10", "before_relaxation": {"source": "a calculated one from the Alexandria database", "space_group": "R-3", "cell": {"a": 8.261, "c": 22.415}, "sites": [["Mg", "6c", 0, 0, 0.3369], ["Mg", "18f", 0.0084, 0.3213, 0.1236], ["In", "3a", 0, 0, 0], ["Bi", "18f", 0.008, 0.3528, 0.9259]]}}, "notes_on_the_results": {"notes": ["The values with spin–orbit coupling rest on a further run, with no atom moved. All the others leave it out. In our tests on six compounds, our DFT code and VASP differed by 0.01 eV per atom on average in the coupling's effect on the formation energy. The coupling's change in the states at the Fermi level is only rough, above all near a band's edge, since its tetrahedra aren't corrected for the bands' curvature.", "The InBi in the mixture lies 13 meV per atom below a measured form, which is in space group P4/nmm (COD 9008957).", "The relaxed crystal is itself among the listed phases, one from Alexandria.", "No moments survive from a start with parallel spins.", "Its Fermi level lies about 0.5 eV below a gap of about 0.5 eV, with 1 hole between them for every 15 atoms."], "on_the_method": {"known_error": "On compounds with a large volume per atom in our tests, it missed measured formation enthalpies by 0.06 eV per atom and volumes by 1.7% on average. Its competing phases and elements may have used any of our builds. Put on one zero, their energies agreed within 0.13 meV per atom in nine of ten, but about one magnetic run in fifty ended in another state."}}, "run_times": {"relaxation_and_ground_state": ["The learned potential PET-MAD, first guess at the structure, which DFT may not use (15 atoms): 10 s on 4 vCPUs (Intel Xeon).", "Our DFT code, r²SCAN+rVV10 single point (15 atoms, 25 k-points, spin-polarised): 12 s on 4 vCPUs (AMD EPYC).", "Our DFT code, r²SCAN+rVV10 single point, 3 runs (15 atoms): from 5 s (98 k-points, light settings) to 16 s (6×6×6 k-mesh) on 16 vCPUs, summing to 30 s.", "Our DFT code, r²SCAN+rVV10 relaxation (15 atoms, 98 k-points, 5 steps): 11 s on 16 vCPUs (AMD EPYC).", "Our DFT code, r²SCAN+rVV10 single point with band energies (15 atoms, 5×5×5 k-mesh, bands at 90 k-points): 15 s on 16 vCPUs (AMD EPYC).", "Our DFT code, r²SCAN+rVV10 single point with density of states (15 atoms, 4×4×4 k-mesh, 8×8×8 k-mesh for the density of states): 12 s on 16 vCPUs (AMD EPYC).", "Our DFT code, r²SCAN+rVV10+SOC single point with density of states (15 atoms, 4×4×4 k-mesh, 8×8×8 k-mesh for the density of states): 26 s on 16 vCPUs (AMD EPYC).", "Together these used 27 vCPU-minutes."]}}